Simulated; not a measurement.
{"formula": "GeSeS", "space_group": "Pmm2", "property": "lattice thermal conductivity", "of": {"temperature_K": 300}, "method": {"name": "the phonons' Boltzmann equation with three-phonon, four-phonon and isotope scattering, and wave-like tunnelling between branches, on forces from r²SCAN+rVV10", "program": "The DFT code, phono3py 4.13 and FourPhonon 1.3, with our own scripts for the force constants", "known_error": "In our test of r²SCAN+rVV10 near 300 K on 14 crystals of layers or chains, and none of molecules, it was typically a factor of 1.4 from the measured value, and mostly too high."}, "notes": ["Se and S are ordered here on sites with like surroundings, over which a real sample may mix them at random. The conductivity is the ordered model's. Scattering by disorder is left out, so the disordered alloy's may be several times lower, above all where it mixes unlike masses.", "The conductivity is a mean over directions, for the perfect lattice as it is at 0 K, whether or not that survives to this temperature.", "Across weak bonds the value is the least sure: in three layered crystals, other random supercells moved it by 11 to 24%, and the ratio of the best direction to the worst by up to 37%.", "The strongest bonds set the cubic forces' share, which says little of a loosely held atom.", "The carriers' medians are weighted by the heat that each mode carries, and that of the free path needn't be the product of the other two. These medians follow whichever modes still carry the heat, so more scattering can raise them.", "The carriers' speed along a direction is only its part that way, and the figures that name no direction are of the mean.", "Branches are counted from the lowest at each wavevector.", "The phonons' mesh has 5,733 wavevectors, and a listed mode's share of the heat is that of all its equivalent wavevectors together. The modes nearest Γ also stand for the longer waves that the mesh misses, so their shares, and those of the lowest frequencies, depend on the mesh.", "The grains' walls are taken to scatter every phonon. The values by axis within one grain include tunnelling.", "Wavevectors q are in the reciprocal axes of the conventional cell."], "caution": "Some of these results are doubtful; see the notes after them.", "values": {"conductivity_W_per_m_K": 17, "conductivity_by_axis_W_per_m_K": {"a": 29, "b": 22, "c": 1.2}, "isotopically_pure_conductivity_W_per_m_K": 18, "conductivity_in_100_nm_grains_W_per_m_K": 11, "conductivity_by_axis_within_one_100_nm_grain_W_per_m_K": {"a": 19, "b": 14, "c": 0.65}, "frequency_below_which_heat_is_carried_in_100_nm_grains_cm-1": {"50%": 73, "90%": 141}, "percent_of_heat_by_the_lowest_three_branches_in_100_nm_grains": 76, "lattice_thermal_diffusivity_mm2_per_s": 11, "isochoric_heat_capacity_MJ_per_m3_K": 1.56, "heat_carriers": {"median_free_path_nm": 38, "median_speed_km_per_s": 3.6, "median_lifetime_ps": 11, "percent_of_heat_capacity_that_carries_half_the_heat": 5.8}, "heat_carriers_along_the_best_direction": {"median_speed_km_per_s": 3.8, "median_lifetime_ps": 11, "percent_of_heat_capacity_that_carries_half_the_heat": 3.2}, "heat_carriers_along_the_worst_direction": {"median_speed_km_per_s": 1.2, "median_lifetime_ps": 34, "percent_of_heat_capacity_that_carries_half_the_heat": 0.2}, "frequency_below_which_heat_is_carried_cm-1": {"50%": 59, "90%": 129}, "percent_of_heat_by_frequency_cm-1": {"0 to 40": 28, "40 to 60": 23, "60 to 80": 15, "80 to 100": 12, "100 to 120": 9, "120 to 140": 6, "140 to 160": 4, "over 160": 4}, "percent_of_heat_by_branch": {"1": 23, "2": 33, "3": 26, "4": 12, "5": 5, "6": 0, "7 to 9": 2}, "modes_that_carry_the_most_heat": [{"branch": 2, "at": "q = (1/21, 1/21, 1/13)", "equivalent_wavevectors": 8, "frequency_cm-1": 25, "speed_km_per_s": 4.9, "lifetime_ps": 74, "percent_of_heat": 1.3}, {"branch": 3, "at": "q = (1/21, 1/21, 1/13)", "equivalent_wavevectors": 8, "frequency_cm-1": 27, "speed_km_per_s": 5.3, "lifetime_ps": 62, "percent_of_heat": 1.2}, {"branch": 2, "at": "q = (1/21, 1/21, 0)", "equivalent_wavevectors": 4, "frequency_cm-1": 24, "speed_km_per_s": 5.2, "lifetime_ps": 97, "percent_of_heat": 1.1}, {"branch": 3, "at": "q = (0, 1/21, 0)", "equivalent_wavevectors": 2, "frequency_cm-1": 24, "speed_km_per_s": 5.3, "lifetime_ps": 140, "percent_of_heat": 0.9}, {"branch": 3, "at": "q = (0, 1/21, 1/13)", "equivalent_wavevectors": 4, "frequency_cm-1": 25, "speed_km_per_s": 4.9, "lifetime_ps": 88, "percent_of_heat": 0.9}, {"branch": 3, "at": "q = (1/21, 1/21, 0)", "equivalent_wavevectors": 4, "frequency_cm-1": 27, "speed_km_per_s": 5.5, "lifetime_ps": 69, "percent_of_heat": 0.9}, {"branch": 3, "at": "q = (1/21, 0, 1/13)", "equivalent_wavevectors": 4, "frequency_cm-1": 27, "speed_km_per_s": 5.4, "lifetime_ps": 73, "percent_of_heat": 0.9}, {"branch": 2, "at": "q = (2/21, 1/21, 1/13)", "equivalent_wavevectors": 8, "frequency_cm-1": 26, "speed_km_per_s": 4.8, "lifetime_ps": 49, "percent_of_heat": 0.7}], "heat_capacity_weighted_anharmonic_linewidth_percent_of_frequency": 0.9, "cubic_forces_at_classical_thermal_displacements_percent_of_harmonic": 16, "four_phonon_percent_of_heat_carrying_phonons_scattering": 10, "tunnelling_percent_of_conductivity": 0}, "structure": {"cell": {"a": 3.516, "b": 3.622, "c": 5.722}, "sites": [["Ge", "1a", 0, 0, 0], ["Se", "1b", 0, 0.5, 0.265], ["S", "1c", 0.5, 0, 0.7539]], "relaxed_in": "r²SCAN+rVV10", "starting_structure": "a calculated one from the Alexandria database"}, "ground_state": {"method": "r²SCAN+rVV10", "program": "dft", "energy_above_hull_meV_per_atom": 50, "magnetic_order": "none"}, "notes_on_the_results": {"notes": ["The force constants were fitted to the forces in 162 randomly displaced supercells, without the long-range forces of Born charges, which couldn't be calculated.", "The conductivity would be 14% higher without four-phonon scattering, and 11% lower in the relaxation-time approximation.", "Our own correction for the longest sound waves, which phono3py's mesh samples poorly, gives 3% of the conductivity.", "By the fitted force constants, the lowest optical mode at Γ is 80 cm⁻¹, moving the atoms mostly along a, with 57% of its kinetic energy on Se, 31% on Ge and 12% on S; and the lowest mode of the waves that double the cell, at q = (0, 0, 1/2), is 24 cm⁻¹, moving the atoms mostly along a, with 54% of its kinetic energy on Se, 32% on Ge and 14% on S. Under 40 cm⁻¹ the fit can be off by tens of cm⁻¹, and can hide a weak instability. A mode can be low because its atoms are heavy, so these shares needn't show which atom is held most loosely.", "A separate calculation of its harmonic spectrum, by frozen waves, found no imaginary mode at its own wavevectors.", "The remaining notes are on the crystal's structure and ground state.", "The crystal's relaxation began in space group P1 with 3 atoms in the primitive cell, and ended within 0.03 Å of the higher symmetry of space group Pmm2.", "In r²SCAN+rVV10, a gap as narrow as this crystal's is often half the real one, or less."]}, "run_times": {"this_property": ["Drawing of randomly displaced supercells: 1 s on 4 vCPUs (AMD EPYC).", "r²SCAN+rVV10 single point, 166 runs: from 8 s (24 atoms, 24 k-points) to 49 s (27 atoms, 36 k-points) on 16 vCPUs, summing to 45 min.", "phono3py and FourPhonon, phonon Boltzmann transport with three-phonon scattering and randomly sampled four-phonon processes, after a fit of force constants to given forces (3 atoms, 5,733 three-phonon q-points): 10 min on 16 vCPUs (AMD EPYC).", "Together these used 15 vCPU-hours."]}}